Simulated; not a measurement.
{"formula": "KInAs", "space_group": "C2/m", "property": "spin–orbit splittings at the band edges", "method": {"name": "r²SCAN with spin–orbit coupling", "program": "dft", "known_error": "In our tests on 11 semiconductors with no atom heavier than tellurium, r²SCAN's split-off energies were typically 5% under the measured ones (in Carrier and Wei, arXiv:cond-mat/0403409), while its gaps are usually too narrow, and its spin splittings have had only one test against measurement (Sakano et al., arXiv:1205.3005)."}, "notes": ["The bands, and so the gap, were made self-consistent with spin–orbit coupling, with no atom moved.", "The crystal has an inversion, which with time reversal keeps every level twofold, so no band's spins are split.", "Coordinates of k are in the reciprocal axes of the conventional cell."], "caution": "The crystal's structure or ground state is in some doubt; see the notes after the results.", "values": {"r²SCAN_gap_without_the_coupling_eV": 0.72, "r²SCAN_gap_with_the_coupling_eV": 0.71, "valence_top_at": "zone-boundary point k = (1, 0, 0)", "conduction_bottom_at": "near k = (0.6, 0, −0.16)", "valence_spin_splitting_meV": 0, "valence_spin_splitting_coefficient_α_eV_Å": 0, "conduction_spin_splitting_meV": 0, "conduction_spin_splitting_coefficient_α_eV_Å": 0}, "structure": {"cell": {"a": 11.109, "b": 4.319, "c": 7.769, "beta": 100.84}, "sites": [["K", "4i", 0.1195, 0, 0.3295], ["In", "4i", 0.3794, 0, 0.0493], ["As", "4i", 0.181, 0, 0.7727]], "relaxed_in": "r²SCAN+rVV10", "starting_structure": "a calculated one from the Alexandria database"}, "ground_state": {"method": "r²SCAN+rVV10", "program": "dft", "energy_above_hull_meV_per_atom": 0, "magnetic_order": "none"}, "notes_on_the_results": {"notes": ["Without the coupling, neither edge is a threefold level that lies clear of the other bands, so no split-off energy is given.", "The remaining notes are on the crystal's structure and ground state.", "At its size, the gap in r²SCAN+rVV10 is typically 20 to 40% too narrow, by our tests, and can be under half the real one."]}, "run_times": {"this_property": ["r²SCAN single point, 2 runs (6 atoms): 6 s (60 k-points) and 14 s (200 k-points) on 4 vCPUs.", "r²SCAN single point with band energies (6 atoms, 128 k-points, bands at 237 k-points): 6 s on 16 vCPUs (AMD EPYC).", "r²SCAN single point with band energies, 2 runs (6 atoms, 128 k-points): 9 s (bands at 22 k-points) and 10 s (bands at 62 k-points) on 4 vCPUs (AMD EPYC).", "r²SCAN+SOC single point with band energies (6 atoms, 100 k-points, with a search for the band edges over many further k-points): 14 s on 16 vCPUs (AMD EPYC).", "Together these used 7.9 vCPU-minutes."]}}